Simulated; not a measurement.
{"formula": "Zr5Sn3Te", "space_group": "P6_3/mcm", "property": "Mössbauer parameters", "of": {"nucleus": "119Sn"}, "method": {"name": "r²SCAN", "program": "dft", "known_error": "In our tests its isomer shifts missed 27 measured ones by 0.12 mm/s on average, and its splittings were typically a quarter off, and too large for tin(II)."}, "notes": ["The parameters are for atoms at rest. Velocities are for the γ ray of 23.87 keV. The splitting has the sign of eQVzz, for the excited level's tabulated quadrupole moment Q of −132 mb (Stone, IAEA, INDC(NDS)-0833, 2021).", "The isomer shift is against CaSnO₃ or SnO₂, from the density at the nucleus by a straight line that is fitted to the measured shifts of 27 sites. How well it ranks similar crystals hasn't been tested.", "Spin–orbit coupling is left out, which can move the gradients at and beside Sn and Te. In our tests it moved some heavy elements' by next to nothing, and Bi's in Bi₂Se₃ by over half."], "structure": {"cell": {"a": 8.755, "c": 6.117}, "sites": [["Zr", "4d", "1/3", "2/3", 0], ["Zr", "6g", 0.2782, 0, 0.25], ["Sn", "6g", 0.6095, 0, 0.25], ["Te", "2b", 0, 0, 0]], "relaxed_in": "r²SCAN", "starting_structure": "a guess, made by putting other elements into another crystal's structure, and relaxing or resizing it with learned potentials"}, "values": {"sites": {"Sn": {"isomer_shift_mm_per_s": 1.69, "quadrupole_splitting_mm_per_s": -0.81, "Vzz_1e21_V_per_m2": 9.53, "asymmetry": 0.41, "Vzz_axis": "along c"}}}, "ground_state": {"method": "r²SCAN", "program": "dft", "energy_above_hull_meV_per_atom": 47, "magnetic_order": "none"}, "notes_on_the_results": {"notes": ["By Löwdin's projections, Sn's valence shell holds 1.35 s and 3.14 p electrons, of which the p orbital along the axis of Vzz holds 0.99 electrons, and the two across it 1.07 each on average. These counts move charge from anions to cations, so they compare only between sites with like neighbours, and to about 0.03 electron. In our tests an imbalance of under 0.2 electron followed the gradient poorly. In a few test crystals an s electron was worth about +3.6 mm/s of shift, and a p electron −0.4."]}, "run_times": {"this_property": ["r²SCAN single point with electric field gradients, 2 runs (18 atoms): 23 s (288 k-points) and 25 s (704 k-points) on 16 vCPUs (Intel Xeon).", "r²SCAN single point (18 atoms, 288 k-points): 23 s on 16 vCPUs (Intel Xeon).", "Together these used 19 vCPU-minutes."]}}